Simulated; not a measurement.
{"formula": "BaRu2Ge2", "space_group": "Fddd", "property": "dilute substitutional solute", "of": {"solute": "Ir"}, "method": {"name": "r²SCAN supercell, relaxed in a fixed cell and corrected for its strain", "program": "dft", "known_error": "In pure non-magnetic metals, plain r²SCAN missed 22 measured heats of solution by 0.13 eV on average and up to 0.5, 32 changes of volume by 0.6 Å³ and up to 3.8, with transition metals' the worst, and 18 bindings with a vacancy by 0.07 eV and up to 0.2, and all three heats at saturation were 0.3 to 0.7 eV too high; no compound was checked."}, "notes": ["One atom of Ir took the place of one of Ru or Ge or Ba in a supercell of 60 atoms that repeats every 10.6 Å, and the atoms were relaxed in the fixed cell. Each of three unlike sites was calculated."], "caution": "Some of these results are doubtful; see the notes after them.", "values": {"replaces": "Ru", "heat_of_solution_from_its_element_eV": -0.98, "chemical_potential_of_the_replaced_atom_for_that_heat_from_its_element_eV": -0.4, "heat_of_solution_at_saturation_eV": -0.14, "change_of_volume_Å3_per_solute_atom": -0.2}, "structure": {"origin_choice": 2, "cell": {"a": 6.479, "b": 10.573, "c": 12.61}, "sites": [["Ba", "8a", 0.125, 0.125, 0.125], ["Ru", "16g", 0.125, 0.125, 0.5012], ["Ge", "16f", 0.125, 0.4487, 0.125]], "relaxed_in": "r²SCAN", "starting_structure": "a calculated one from the Materials Project"}, "ground_state": {"method": "r²SCAN", "program": "dft", "energy_above_hull_meV_per_atom": 0, "magnetic_order": "none"}, "notes_on_the_results": {"notes": ["Its heat of solution on Ru is −0.98 eV, counted from fcc Ir (space group Fm-3m), so dissolving it gives off heat. That is for the growth of the host that favours the solute most, with a chemical potential, counted from the element at 0 K, of −0.40 eV for Ru, in equilibrium with solid BaGe₂ from the Materials Project. The heat would be 1.82 eV on Ge and 3.87 eV on Ba, in the growth that favours each. So those differences needn't be site preferences. The Ir prefers the site of Ru to that of Ge by 3.69 eV where the host is grown poorest in Ru, the site of Ru to that of Ge by 2.41 eV where it is poorest in Ge, and the site of Ru to that of Ge by 3.03 eV where it is poorest in Ba. At saturation the heat on Ru is −0.14 eV, with chemical potentials, counted from the elements at 0 K, of −0.44 eV for Ir and 0.00 eV for Ru, in equilibrium with solid BaRuIrGe₂ from Alexandria. That heat depends on how stable solid BaRuIrGe₂ really is, for which only a predicted structure was used. With little or no cost even then, it may dissolve far beyond the dilute limit, or form a compound that isn't listed.", "With the Ir on Ru, relaxing moves the nearest atoms: 4 Ge by 0.02 Å outwards on average. The Ir ends 0.02 Å off the site, and as nearest neighbours has 4 Ge at 2.42 to 2.46 Å. By the cell's stress and the host's bulk modulus, each atom of Ir would hardly change the crystal's volume, by −0.2 Å³. The Ir has next to no moment.", "On Ge the Ir would change the volume by +0.5 Å³, has next to no moment, and has 4 Ru at 2.38 to 2.51 Å. On Ba it would change the volume by −6.5 Å³, ends 1.66 Å off the site, has a moment of 0.14 μB, and has 2 Ge at 2.45 to 2.53 Å and 3 Ru at 2.68 to 2.88 Å.", "No site between the atoms was calculated. Each cell was relaxed again after the Ir had been pushed 0.3 Å off its place, so that no symmetry could hold it. That lowered the cell's energy by 1.76 eV for the lone Ir on Ba, and the results above are for that form. A lower form may still have been missed. Zero-point motion and the entropy of vibrations are left out."]}, "run_times": {"this_property": ["Choice of a supercell: 2 s on 16 vCPUs (AMD EPYC).", "r²SCAN single point, 11 runs: from 46 s (10 atoms, 720 k-points) to 19 min (60 atoms, 120 k-points, spin-polarised) on 16 vCPUs (AMD EPYC), summing to 54 min.", "r²SCAN relaxation in a fixed cell, 12 runs (60 atoms, 16 k-points): from 36 s (4 steps) to 13 min (spin-polarised, 16 steps) on 16 vCPUs (AMD EPYC), summing to 38 min.", "Together these used 24 vCPU-hours.", "Its runs, timed or not, include those on the perfect crystal, but not any shared ones behind its elements' energies and its competing phases."]}}